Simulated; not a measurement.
{"formula": "Cs2RbBr3", "space_group": "P-3m1", "property": "electric field gradients and quadrupole couplings", "method": {"name": "r²SCAN+rVV10", "program": "dft", "known_error": "In our tests on 74 crystals, 83 quadrupole couplings of various elements lay typically 10% from the measured ones, and within 25% four times in five, though small ones can be far off."}, "notes": ["The gradients are for atoms at rest. Vzz is the tensor's principal value of largest size. A coupling is the size of eQVzz/h, for the isotope's tabulated quadrupole moment Q (Stone, IAEA, INDC(NDS)-0833, 2021). A site's number counts its element's sites in the structure's order.", "The remaining notes are on the crystal's structure and ground state.", "The gap of a halide in r²SCAN+rVV10 is typically 25 to 35% too narrow, by our tests."], "structure": {"cell": {"a": 5.004, "c": 12.352}, "sites": [["Cs", "2d", "1/3", "2/3", 0.3265], ["Rb", "1a", 0, 0, 0], ["Br", "1b", 0, 0, 0.5], ["Br", "2d", "1/3", "2/3", 0.8473]], "relaxed_in": "r²SCAN+rVV10", "starting_structure": "a calculated one from the Open Quantum Materials Database"}, "values": {"sites": {"Cs": {"Vzz_1e21_V_per_m2": -1.61, "asymmetry": 0.0, "isotope": "133Cs", "quadrupole_coupling_size_MHz": 0.134, "highest_NQR_line_MHz": 0.029}, "Rb": {"Vzz_1e21_V_per_m2": 1.22, "asymmetry": 0.0, "isotope": "87Rb", "quadrupole_coupling_size_MHz": 3.93, "highest_NQR_line_MHz": 1.97}, "Br1": {"Vzz_1e21_V_per_m2": 0.55, "asymmetry": 0.0, "Vzz_axis": "along c", "isotope": "79Br", "quadrupole_coupling_size_MHz": 4.08, "highest_NQR_line_MHz": 2.04}, "Br2": {"Vzz_1e21_V_per_m2": -0.33, "asymmetry": 0.0, "Vzz_axis": "along c", "isotope": "79Br", "quadrupole_coupling_size_MHz": 2.44, "highest_NQR_line_MHz": 1.22}}}, "ground_state": {"method": "r²SCAN+rVV10", "program": "dft", "energy_above_hull_meV_per_atom": 32, "magnetic_order": "none"}, "notes_on_the_results": {"notes": ["By Löwdin's projections, Br1's p orbital along the axis of Vzz holds 1.81 electrons, and the two across it 1.82 each on average; Br2's p orbital along the axis of Vzz holds 1.87 electrons, and the two across it 1.87 each on average. These counts move charge from anions to cations, so they compare only between sites with like neighbours, and to about 0.03 electron. In our tests an imbalance of under 0.2 electron followed the gradient poorly."]}, "run_times": {"this_property": ["r²SCAN+rVV10 single point with electric field gradients (6 atoms, 144 k-points): 13 s on 4 vCPUs (Intel Xeon).", "r²SCAN+rVV10 single point (6 atoms, 144 k-points): 19 s on 4 vCPUs (Intel Xeon).", "Together these used 2.1 vCPU-minutes."]}}